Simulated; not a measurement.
{"what": "The least recoil energy that knocks O off a surface, as in sputtering and in the ion step of plasma atomic layer etching", "surface": "bare TiN(100), then modified (N replaced by O: 2 in the cell, or 2.8 per nm²)", "kick": "It's given to the O atom, along the outward normal.", "series": "Other records change the material, its ending, the modifier, its coverage, the kicked atoms or the angle.", "method": "Born–Oppenheimer molecular dynamics in plane-wave PAW DFT, with r²SCAN in VASP, a cutoff of 400 eV and no dipole correction. It has a shifted 2×2 mesh, Gaussian smearing of 0.2 eV, whose free energy it follows, and the PAW files N, O and Ti_pv.", "search": "The kicked atoms are given one common velocity, and the rest start still, at 0 K. Velocity Verlet moves them on VASP's forces, with no thermostat and a time step that keeps each move under about 0.1 Å. As bonds stretch, the electrons are solved again from spin-polarised starts, and a lower state is taken. A trial near the threshold then goes back to about where that state became the lower. The energy that it still gains is added to the outward motion of the kicked atoms and their ligands. A trial ends once the leading atom has turned back, or has come clear, with whatever it carries, by 2.5 Å more than the covalent radii's sum and at least 4 Å, or by 0.8 Å less once it's over the whole slab and pulled by under 0.2 eV/Å. One that does neither in 1.6 ps or 700 steps, or that nears the slab's next image, counts as not leaving. One that is clear counts as leaving if it has energy to spare. That is its kinetic energy along the normal, less the binding that remains and the numerical drift of the total energy, of which a hot molecule, or one with atoms that weren't kicked, is charged only its rise's share. The binding comes from the slab and the fragment calculated apart, each neutral and as it stands. Kicks are tried until one that takes it off and one that doesn't lie within 6%. That assumes that a stronger kick never does less, which can fail where the atom runs into others or can take them with it. Where that seemed likely, a weaker kick was tried too.", "limits": "This is one site and one direction, and counts only the first flight. What leaves is taken to be neutral, and the electrons stay in their lowest state that was found. Their total spin is free to change, which a real flight may be too quick for, and would then cost more. There are no vibrations, which would spread the threshold, and no spin–orbit coupling, which would lower it for a heavy open-shell atom. It isn't the ion energy at which sputtering begins, since an ion passes on only part of its energy, and that has to be turned outwards.", "check_against_measurements": "Three thresholds in r²SCAN were checked against electron-beam damage. A threshold's largest part is the energy to free an atom, which was checked by 24 elements' cohesive energies, without zero-point or spin–orbit terms. In r²SCAN those are a mean of 0.36 eV (6%) off, and the differences between elements 0.51 eV (25%), of which 94% have the right sign. The three thresholds meet the marks that were set beforehand, and those differences miss theirs, of 20%. Neither check has a surface of this sort, so it's unchecked.", "slab": "Ti₃₂N₃₀O₂, over 71 Å². The slab was cut from the bulk crystal, with 4 atomic layers. The lowest 2 are held at the bulk's places. The modified layer is the lowest, in r²SCAN+rVV10 in our DFT code, of those that learned potentials proposed after 8,109 trial structures. A plasma leaves a layer that is less ordered, and often thicker. Its lattice is r²SCAN+rVV10's, from our DFT code. Its free atoms were relaxed in r²SCAN in VASP, to a largest force of 0.03 eV/Å.", "threshold_in_r²SCAN": {"eV": 9.05, "between_eV": [8.991, 9.485], "found": "where the spare energy vanishes, by interpolation", "the_O_leaves_just_above_it_as": "O", "ratio_to_the_frozen_removal_energy": 1.12}, "the_kicked_atoms": {"about": "In r²SCAN, before the kick. Bonds are judged by distance, up to 1.25 times the covalent radii's sum, but none is counted between a compound's cations, and only one for an H on a non-metal. Bader's charges scatter by about 0.1 e between like atoms.", "kicked_mass_Da": 16.0, "depth_of_the_O_under_the_highest_atom_Å": 0.14, "bonds_to_the_rest_Å": {"O–Ti": [2.18, 2.18, 2.19, 2.26, 2.26]}, "Bader_charges_e": {"the_kicked_O": -1.42, "mean_of_the_atoms_that_hold_it": {"Ti": 1.74}}}, "frozen_removal_energy": {"about": "The energy to take the kicked atoms far away with every atom frozen, theirs and the slab's, as single points on the r²SCAN structure. The slab and the free atoms are each neutral, and each the lowest that a few starting spins led to. The other methods start from r²SCAN's electronic states, and only rVV10 has long-range dispersion. Nothing relaxes, so it's more than a desorption energy.", "eV": {"r²SCAN": 8.09, "r²SCAN+rVV10": 8.21, "PBEsol": 8.43, "RPBE": 7.38}, "the_methods": "agree that it costs energy", "spread_eV": 1.05, "spread_%_of_r²SCAN's": 13.0, "moments_in_r²SCAN_μB": {"free O": 2, "the slab that is left": 0.0}}, "trials_in_r²SCAN": [{"kick_eV": 8.991, "outcome": "O comes clear, but would fall back", "after_fs": 82, "steps_calculated": 57, "highest_rise_Å": 4.39, "kinetic_energy_along_the_normal_eV": 0.67, "binding_that_remains_eV": 0.73, "spare_eV": -0.06, "gained_by_changes_of_spin_state_eV": 0.02, "drift_of_the_total_energy_%_of_the_kick": 0.0}, {"kick_eV": 9.485, "outcome": "O leaves", "after_fs": 67, "steps_calculated": 56, "highest_rise_Å": 4.26, "kinetic_energy_along_the_normal_eV": 1.29, "binding_that_remains_eV": 0.75, "spare_eV": 0.52, "gained_by_changes_of_spin_state_eV": 0.01, "drift_of_the_total_energy_%_of_the_kick": 0.2}, {"kick_eV": 11.62, "outcome": "O leaves", "after_fs": 53, "steps_calculated": 50, "highest_rise_Å": 4.47, "kinetic_energy_along_the_normal_eV": 3.42, "binding_that_remains_eV": 0.72, "spare_eV": 2.75, "gained_by_changes_of_spin_state_eV": 0.4, "drift_of_the_total_energy_%_of_the_kick": -0.4}], "the_slowest_flight_that_left": {"about": "In r²SCAN, after the kick of 9.485 eV. The rise, the kinetic energy and the pull are along the normal, for the centre of mass of the kicked atoms with any ligands that hung on them, less any that have broken away. Their moment is that within the PAW spheres, which hold only part of it.", "columns": ["fs", "rise_Å", "kinetic_energy_eV", "the_cell's_potential_energy_eV", "pull_back_eV_per_Å", "moment_μB"], "rows": [[5.09, 0.54, 8.95, 0.53, 1.69, 0.0], [10.43, 1.08, 7.72, 1.72, 2.95, 0.0], [15.27, 1.52, 6.27, 3.04, 3.56, 0.0], [21.95, 2.05, 4.34, 4.79, 3.59, 0.0], [30.11, 2.58, 2.84, 6.27, 2.19, 0.8], [38.32, 3.02, 2.06, 7.19, 1.31, 0.96], [49.74, 3.56, 1.6, 7.66, 0.67, 1.12], [62.43, 4.09, 1.34, 7.75, 0.41, 1.19]], "hardest_pull_eV_per_Å": 3.73, "at_a_rise_of_Å": 1.88, "as_O_comes_clear": {"angle_from_the_normal_deg": 9, "kinetic_energy_of_its_sideways_motion_eV": 0.03, "kinetic_energy_of_the_slab_eV": 0.44, "largest_move_of_an_atom_of_the_slab_Å": 0.18}}, "least_energy_of_a_particle_that_could_give_the_kick": {"about": "By the kinematics of one elastic head-on collision, from the r²SCAN threshold. They hold only for one direct hit from behind the atom, as by an electron that has crossed a thin foil, and aren't thresholds for a plasma's ions.", "an_ion_eV": {"He": 14.1, "Ne": 9.17, "Ar": 11.1, "Kr": 16.8, "Xe": 23.4}, "an_electron_keV": 62.2}, "tests_of_the_method": {"The frozen removal energy in r²SCAN on a shifted 4×4 mesh": {"eV": 8.23, "difference_eV": 0.14, "difference_%": 1.7}}, "structure": {"about": "In Å, with atoms counted from 0.", "cell": [[8.449, 0.0, 0.0], [0.0, 8.449, 0.0], [0.0, 0.0, 20.4]], "symbols": ["Ti", "Ti", "Ti", "Ti", "Ti", "Ti", "Ti", "Ti", "N", "N", "N", "N", "N", "N", "N", "N", "Ti", "Ti", "Ti", "Ti", "Ti", "Ti", "Ti", "Ti", "N", "N", "N", "N", "N", "N", "N", "N", "Ti", "Ti", "Ti", "Ti", "Ti", "Ti", "Ti", "Ti", "N", "N", "N", "N", "N", "N", "Ti", "Ti", "Ti", "Ti", "Ti", "Ti", "Ti", "Ti", "N", "N", "N", "N", "N", "N", "N", "N", "O", "O"], "positions": [[2.112, 4.224, 2.0], [4.224, 6.336, 2.0], [2.112, 0.0, 2.0], [4.224, 2.112, 2.0], [6.336, 4.224, 2.0], [0.0, 6.336, 2.0], [6.336, 0.0, 2.0], [0.0, 2.112, 2.0], [4.224, 4.224, 2.0], [6.336, 6.336, 2.0], [4.224, 0.0, 2.0], [6.336, 2.112, 2.0], [0.0, 4.224, 2.0], [2.112, 6.336, 2.0], [0.0, 0.0, 2.0], [2.112, 2.112, 2.0], [4.224, 4.224, 4.112], [6.336, 6.336, 4.112], [4.224, 0.0, 4.112], [6.336, 2.112, 4.112], [0.0, 4.224, 4.112], [2.112, 6.336, 4.112], [0.0, 0.0, 4.112], [2.112, 2.112, 4.112], [6.336, 4.224, 4.112], [0.0, 6.336, 4.112], [6.336, 0.0, 4.112], [0.0, 2.112, 4.112], [2.112, 4.224, 4.112], [4.224, 6.336, 4.112], [2.112, 0.0, 4.112], [4.224, 2.112, 4.112], [6.344, 4.214, 6.312], [-0.008, 6.347, 6.312], [6.356, 0.019, 6.189], [-0.019, 2.092, 6.189], [2.098, 4.211, 6.241], [4.238, 6.351, 6.241], [2.102, 0.008, 6.312], [4.234, 2.104, 6.312], [0.004, 4.212, 6.263], [2.123, 6.326, 6.255], [-0.003, 0.003, 6.262], [2.101, 2.116, 6.262], [6.332, 6.348, 6.263], [4.237, -0.004, 6.263], [0.015, 4.33, 8.29], [2.122, 6.327, 8.286], [0.105, -0.105, 8.286], [2.22, 2.127, 8.29], [4.214, 4.235, 8.286], [6.322, 6.229, 8.29], [4.118, -0.015, 8.29], [6.23, 2.218, 8.285], [6.348, 4.218, 8.501], [4.246, 6.357, 8.45], [-0.012, 6.344, 8.502], [4.213, 4.236, 6.254], [2.105, 0.012, 8.502], [2.092, 4.203, 8.449], [4.231, 2.101, 8.501], [6.339, 2.109, 6.262], [-0.04, 2.076, 8.366], [6.372, 8.489, 8.366]], "held_atoms": [0, 1, 2, 3, 4, 5, 6, 7, 8, 9, 10, 11, 12, 13, 14, 15, 16, 17, 18, 19, 20, 21, 22, 23, 24, 25, 26, 27, 28, 29, 30, 31], "kicked_atoms": [62], "direction_of_the_kick": [0, 0, 1], "moves_of_over_0.2_Å_by_the_end_of_the_trial_at_9.485_eV": {"O 62": [-0.16, -0.17, 4.26]}}, "run_times": ["r²SCAN relaxation in VASP (64 atoms): 721 s on 32 vCPUs (AMD EPYC).", "single point in VASP (r²SCAN), 7 runs (63 to 64 atoms): 146 to 872 s each on 32 vCPUs (AMD EPYC, Intel Xeon).", "single points of a free atom or molecule in VASP, in several spin states (r²SCAN) (1 atoms): 37 s on 16 vCPUs (AMD EPYC).", "a leg of a r²SCAN trajectory in VASP, 8 runs (64 atoms): 2,056 to 6,162 s each on 32 vCPUs (AMD EPYC, Intel Xeon).", "single points in VASP (r²SCAN, r²SCAN+rVV10, PBEsol, RPBE), 2 runs (63 to 64 atoms): 181 to 314 s each on 32 vCPUs (Intel Xeon).", "single points of a free atom or molecule in VASP, in several spin states (r²SCAN, r²SCAN+rVV10, PBEsol, RPBE) (1 atoms): 45 s on 16 vCPUs (AMD EPYC).", "r²SCAN single point in VASP, with Bader's charges by critic2 (64 atoms): 137 s on 32 vCPUs (AMD EPYC)."]}